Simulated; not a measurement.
{"formula": "KBaOF", "space_group": "R3m", "property": "refractive index and optical absorption", "method": {"name": "r²SCAN by independent particles, moved to HSE06's gap, without excitons, local fields, phonons or spin–orbit coupling", "program": "dft", "known_error": "In our tests on 54 crystals with direct gaps over 1.2 eV, it missed the refractive index measured below the gap by 3% on average, while Abbe numbers were about a quarter too high, and absorption near the edge was often only half the measured."}, "notes": ["Coordinates of k are in the reciprocal axes of the conventional cell.", "The remaining notes are on the crystal's structure and ground state.", "The gap in r²SCAN is typically 20 to 30% too narrow, by our tests."], "structure": {"cell": {"a": 3.92, "c": 18.848}, "sites": [["K", "3a", 0, 0, 0], ["Ba", "3a", 0, 0, 0.4895], ["O", "3a", 0, 0, 0.7605], ["F", "3a", 0, 0, 0.2484]], "relaxed_in": "r²SCAN", "starting_structure": "a calculated one from the Alexandria database"}, "values": {"refractive_index_at_long_wavelengths": 1.67, "electronic_permittivity": 2.78, "refractive_index_at_589_nm": 1.69, "refractive_index_at_589_nm_by_polarisation": {"across c": 1.71, "along c": 1.65}, "birefringence_at_long_wavelengths": 0.056, "birefringence_at_589_nm": 0.062, "abbe_number": 39, "onset_of_direct_absorption_at_1_per_μm_eV": 5.41, "onset_above_band_gap_eV": 0.75, "onset_of_direct_absorption_at_10_per_μm_eV": 5.86, "direct_absorption_at_589_nm_per_μm": 0, "efficiency_of_an_ideal_solar_cell_0.5_μm_thick_by_direct_absorption_percent": 0.0}, "ground_state": {"method": "r²SCAN", "program": "dft", "energy_above_hull_meV_per_atom": 58, "magnetic_order": "none"}, "notes_on_the_results": {"notes": ["Every transition is moved up by 1.04 eV, which makes the least direct gap 5.27 eV, as in HSE06. The band gap in HSE06 is 4.66 eV, and without phonons nothing is absorbed between the two.", "The transition across r²SCAN's least direct gap, at the zone-boundary point k = (0, 0.5, 1), is weak: its Kane energy 2|p|²/m is 0.03 eV, as a mean over polarisations (0.01 across c and 0.06 along c). The first transition at that point whose mean Kane energy is 1 eV or more lies 2.88 eV higher.", "Some polarisation reaches 1 per μm at 5.40 eV, and at 5.57 eV all of them do, a spread of 0.17 eV. By axis, it is first reached at 5.40 eV across c and 5.57 eV along c.", "Up to 12 eV, the mean ε₂, smoothed by 0.1 eV, has 5 peaks, of which the lowest in energy and the most prominent are 2.3 at 6.5 eV, 2.6 at 7.4 eV, 3.0 at 10.4 eV and 2.3 at 11.2 eV.", "The onsets share the error of HSE06's gap. In our tests on crystals other than halides to which it gave 4 to 6 eV, HSE06 missed 14 measured band gaps by 0.4 eV on average, nearly always too narrow, and 28 edges of absorption by as much, either way."]}, "run_times": {"this_property": ["HSE06 single point with band energies (4 atoms, 64 k-points, bands at 1 k-point): 7 s on 16 vCPUs (Intel Xeon).", "r²SCAN single point with independent-particle optics (4 atoms, 196 k-points, 38 bands, k·p interpolation between the k-points): 17 s on 4 vCPUs (AMD EPYC).", "r²SCAN single point with independent-particle optics (4 atoms, 196 k-points, 1 k-point for the optics, 15 empty bands): 8 s on 4 vCPUs (Intel Xeon).", "Together these used 3.5 vCPU-minutes."]}}